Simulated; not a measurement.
{"formula": "TiGeSe", "space_group": "P4/nmm", "property": "plasma frequency and Fermi velocity", "method": {"name": "r²SCAN", "program": "The DFT code and BoltzTraP2 26.3.1", "known_error": "In our tests on 28 metals, its plasma frequencies missed the measured ones by 13% in the median and were mostly too high, most of all in the magnets Fe and FeSn, at 1.7 and 2.6 times the measured."}, "notes": ["BoltzTraP2 interpolated the bands from 8748 irreducible k-points. The sums over the Fermi surface are at 300 K, without spin–orbit coupling. The plasma frequency is Drude's, unscreened. All electrons are taken to have one mean free path λ, which isn't calculated. Correlations that make electrons heavier are left out."], "caution": "Some of these results are doubtful; see the notes after them.", "structure": {"origin_choice": 2, "cell": {"a": 3.598, "c": 7.914}, "sites": [["Ti", "2c", 0.25, 0.25, 0.2623], ["Ge", "2a", 0.75, 0.25, 0], ["Se", "2c", 0.25, 0.25, 0.6221]], "relaxed_in": "r²SCAN", "starting_structure": "a calculated one from the Alexandria database"}, "values": {"plasma_frequency_eV": 2.06, "rms_fermi_velocity_1e5_m_per_s": 3.54, "resistivity_times_mean_free_path_1e-16_ohm_m2": 45.5, "lowest_plasma_frequency_eV": 0.83, "highest_plasma_frequency_eV": 2.46, "resistivity_times_mean_free_path_along_best_axis_1e-16_ohm_m2": 33.0, "resistivity_times_mean_free_path_along_worst_axis_1e-16_ohm_m2": 191}, "ground_state": {"method": "r²SCAN", "program": "dft", "energy_above_hull_meV_per_atom": 51, "magnetic_order": "none"}, "notes_on_the_results": {"notes": ["The plasma frequency is 2.46 eV in the ab plane and 0.83 along c, with a root mean square of 2.06. On their own k-mesh, these sums have 0.22 states per eV and atom at the Fermi level.", "The resistivity times λ is 33.0 × 10⁻¹⁶ Ω m² in the ab plane and 191 along c, with a harmonic mean of 45.5.", "These figures aren't quite converged: between the two densest k-meshes that were used, the lowest, the middle and the highest plasma frequency differ by 0.02, 0.09 and 0.09 eV, and their root mean square by 3%."]}, "run_times": {"this_property": ["r²SCAN single point with band energies, 7 runs (6 atoms, 432 k-points): from 10 s (bands at 75 k-points) to 22 s (bands at 320 k-points) on 4 vCPUs (AMD EPYC), summing to 1.9 min.", "r²SCAN single point with band energies, 8 runs (6 atoms, 432 k-points): from 7 s (bands at 455 k-points) to 22 s (bands at 2,187 k-points) on 16 vCPUs (AMD EPYC), summing to 2.1 min.", "BoltzTraP2, band interpolation and Boltzmann transport, 4 runs (6 atoms): from 3 s (3 bands, 75 irreducible k-points) to 11 s (4 bands, 1,240 irreducible k-points) on 4 vCPUs (AMD EPYC), summing to 21 s.", "BoltzTraP2, band interpolation and Boltzmann transport, 2 runs (6 atoms, 4 bands): 1.9 min (3,220 irreducible k-points) and 7.8 min (8,748 irreducible k-points) on 32 vCPUs (AMD EPYC).", "Together these used 5.8 vCPU-hours."]}}